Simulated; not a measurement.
{"formula": "AgIn3Sb2Te2", "space_group": "P-4m2", "property": "quasiparticle band gap", "method": {"name": "G₀W₀ from HSE06, without phonons or spin–orbit coupling", "program": "dft", "known_error": "In our tests on six crystals whose gaps in r²SCAN are too narrow to start from, G₀W₀ from HSE06 without spin–orbit coupling was 0.1 to 0.5 eV wider than the measured gap."}, "notes": ["Spin–orbit coupling on In, Sb and Te can narrow the gap by tenths of an eV or more where their p or d states form a band edge, above all a degenerate one.", "The DFT code gives the quasiparticle levels, and our own scripts extrapolate them in plane waves and k-points and interpolate them onto a denser mesh of k-points."], "values": {"band_gap_eV": 0.53, "gap_type": "direct", "valence_top_at": "Γ", "conduction_bottom_at": "Γ", "least_direct_gap_eV": 0.53, "numerical_error_eV": 0.06, "quasiparticle_weight_at_valence_top": 0.74, "quasiparticle_weight_at_conduction_bottom": 0.76, "gap_between_the_same_states_in_HSE06_eV": 0.45, "gap_between_the_same_states_with_bare_exchange_eV": 4.9, "band_gap_with_spin_orbit_eV": null}, "structure": {"cell": {"a": 4.579, "c": 13.006}, "sites": [["Ag", "1a", 0, 0, 0], ["In", "1d", 0, 0, 0.5], ["In", "2f", 0.5, 0.5, 0.2484], ["Sb", "2g", 0, 0.5, 0.3739], ["Te", "2g", 0, 0.5, 0.88]], "relaxed_in": "r²SCAN+rVV10", "starting_structure": "a calculated one, made by putting other elements into a structure from the Materials Project or the Crystallography Open Database and relaxing it with the learned potential PET-OMat"}, "ground_state": {"method": "r²SCAN+rVV10", "program": "dft", "energy_above_hull_meV_per_atom": 12, "band_gap_eV": 0.1, "band_gap_with_spin_orbit_eV": 0.0, "magnetic_order": "none"}, "notes_on_the_results": {"notes": ["On 64 k-points, with the screening and the empty bands cut off at 100 eV, G₀W₀'s gap is an unconverged 0.51 eV. Extrapolating the mesh, from 18 and 64 points, changes that by +0.04 eV. Extrapolating the basis, by runs with harder PAW files and cutoffs of up to 260 eV on a coarser mesh, and by a remainder that is fitted to higher cutoffs in small cells, changes it by −0.02 eV. The numerical error is about ±0.06 eV, mostly from the basis.", "Spin–orbit coupling leaves r²SCAN with little or no gap, so its effect isn't estimated.", "The gap with spin–orbit coupling isn't given. The coupling's effect is taken from r²SCAN's band edges, and without a hybrid the crystal has hardly any gap."]}, "run_times": {"this_property": ["G₀W₀@HSE06 quasiparticle energies with their ground state, 2 runs (8 atoms, 679 bands, 100 eV screening cutoff): 26 s (4 k-points) and 2.0 min (18 k-points) on 4 vCPUs (AMD EPYC).", "G₀W₀@HSE06 quasiparticle energies with their ground state (8 atoms, 64 k-points, 679 bands, 100 eV screening cutoff): 2.6 min on 60 vCPUs (AMD EPYC).", "G₀W₀@HSE06 quasiparticle energies with their ground state, 3 runs (8 atoms, 4 k-points): from 25 s (744 bands, 105 eV screening cutoff) to 2.0 min (2,673 bands, 260 eV screening cutoff) on 16 vCPUs, summing to 3.0 min.", "r²SCAN+rVV10 single point with band energies (8 atoms, 243 k-points, bands at 10 k-points): 26 s on 4 vCPUs (Intel Xeon 6975P-C).", "r²SCAN single point, 2 runs (8 atoms): 15 s (32 k-points) and 16 s (128 k-points) on 4 vCPUs.", "r²SCAN single point with band energies, 3 runs (8 atoms, 100 k-points): from 12 s (bands at 3 k-points) to 28 s (bands at 66 k-points) on 4 vCPUs (AMD EPYC), summing to 53 s.", "r²SCAN+SOC single point with band energies (8 atoms, 50 k-points, with a search for the band edges over many further k-points): 2.1 min on 4 vCPUs (Intel Xeon).", "r²SCAN single point with band energies (8 atoms, 100 k-points, bands at 2 k-points): 11 s on 4 vCPUs (Intel Xeon 6975P-C).", "Together these used 3.9 vCPU-hours."]}}